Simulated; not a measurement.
{"material": "amorphous SiO₂/largely crystalline HfO₂ with an oxide layer of 75% Mg and 25% V", "family": "dipole layers between amorphous silica and largely crystalline hafnia", "design": {"dopant": "V", "codopant": "Mg", "share": 75}, "added_cations_1e14_per_cm2": {"Mg": 5.44, "V": 1.81}, "method": "Learned potentials made this structure. NEP89 quenched the two films, and PET-MAD relaxed them, and then, with every mass set to 25 u, melted the middle of the stack at 5000 K, held it at 3200 K for 4.5 ps, cooled it to 1400 K in 9 ps and then to 100 K, and relaxed it. r²SCAN at 500 eV (PAW, Γ point, dipole correction) then relaxed it for up to 12 steps, towards 0.12 eV/Å. Atoms tagged 0 stayed where the potentials put them, and those tagged 2 moved as one body. The undoped stacks' and crystalline oxides' values were calculated beforehand in the DFT code, with the same PAW files. A threshold shift is the vacuum step of a blank, which is the same stack with a layer of HfO₂, less this stack's.", "check_against_measurements": "This method missed its check: for six elements, differences between mean shifts were 0.32 V off, where 0.25 was allowed and predicting no change gives 0.44. That supports a large change's direction, and not its size. The other quantities are unchecked. No measured shift was compared for V.", "limits": "There is no silicon channel, gate metal or fixed charge, and the layer was put at the interface by hand. The potentials have no explicit long-range electrostatics. PET-MAD's energies favour large dipoles more than r²SCAN's do, so it probably exaggerates differences between layers. The slab's free faces can set its gap. The melt's height is fixed by an assumed volume for each oxide, which the added thickness mostly repeats.", "note": "This is one small glass. Its step scatters from glass to glass by 0.6 to 1.2 V, depending on the layer, so only the mean of many is a prediction. A state's shares are as the DFT code divides it among the atoms, and another division would give other shares.", "zero_of_the_shifts": "The blank only adds HfO₂ to HfO₂, which should shift nothing, yet its vacuum step lies 0.26 ± 0.05 V from that of the stack with no layer, for an unknown cause. So the zero of these shifts is unsure by about that much, and those from the blank were mostly more negative than the measured ones.", "threshold_shift_of_all_cells_V": {"mean": -0.298, "standard_error": 0.081, "cells": 127, "mean_from_the_stack_with_no_layer": -0.029}, "r2SCAN": {"vacuum_step_hafnia_less_silica_eV": -2.989, "slab_gap_eV": 1.421, "highest_filled_state_shares": {"O": 0.94, "Si": 0.04, "Hf": 0.0, "Mg": 0.01, "V": 0.0}, "lowest_empty_state_shares": {"O": 0.26, "Si": 0.01, "Hf": 0.01, "Mg": 0.0, "V": 0.71}, "threshold_shift_V": 2.193, "largest_force_left_eV_per_angstrom": 0.111, "dopants": {"Mg": {"effective_coordination_number": 4.03, "oxygen_bond_angstrom": 2.003, "share_of_its_oxygens_on_Si": 0.5, "share_of_its_oxygens_on_Hf": 0.5}, "V": {"effective_coordination_number": 4.05, "oxygen_bond_angstrom": 1.745, "share_of_its_oxygens_on_Si": 0.33, "share_of_its_oxygens_on_Hf": 0.33}}, "Si_O_Si_bridges": 41, "oxygens_on_one_Si": 14, "O_O_bonds": 0}, "structure_from_the_learned_potentials": {"cell_angstrom": [10.5, 10.5, 28.0], "elements": "O Si O O Si O O O Si O O O Si Si O O Si O O Si Si Si O O O O O O O Si Si O O Si O Si Si O Si O O O O O O O Si O O Si O Si O Si O Si O O O Si O O O Si O O Si Si O O O O O O Hf O O Hf O Hf O Hf O O Hf O O O O O O Hf O O Hf Hf O O Hf O Hf O O O O O O Hf Hf Hf O Hf O Hf Hf O Hf O O O O Hf O O O Hf Hf O O Hf O O O Hf O O Hf O O O Hf O O O O Mg O Mg O O Mg Mg Mg V O O O O O Mg O V O", "tags": "1110100111100111100000000110110111001101000010001111101001101001000010112221222212112121221121211111221121111122211211221122122112221211122212211111111111111111111", "positions_angstrom": [[3.172, 9.845, 11.241], [10.114, 10.316, 11.069], [5.925, 6.102, 8.877], [5.727, 4.44, 7.094], [2.798, 7.846, 13.931], [9.86, 3.636, 5.695], [4.069, 10.345, 7.433], [7.419, 7.66, 10.035], [9.771, 3.279, 14.519], [6.914, 3.843, 9.464], [2.962, 6.547, 14.957], [3.89, 1.062, 5.091], [5.192, 7.603, 5.879], [6.158, 0.823, 10.554], [0.87, 5.423, 10.184], [3.206, 5.829, 8.957], [1.642, 6.305, 9.132], [2.062, 2.992, 5.444], [9.553, 6.292, 5.853], [6.739, 4.906, 8.252], [4.602, 10.347, 5.888], [10.162, 10.208, 6.321], [0.714, 2.523, 7.631], [4.682, 3.587, 5.007], [3.867, 2.398, 7.349], [5.884, 7.443, 12.163], [2.59, 1.785, 12.303], [0.279, 1.008, 5.523], [8.988, 2.415, 8.872], [8.381, 8.541, 9.119], [3.622, 2.554, 5.73], [1.84, 7.86, 9.748], [4.952, 1.302, 11.535], [6.026, 8.153, 10.767], [6.201, 0.14, 6.056], [4.479, 6.776, 8.722], [2.199, 8.562, 11.152], [0.243, 1.071, 10.218], [4.22, 1.172, 8.375], [3.151, 1.316, 9.606], [7.399, 4.626, 5.119], [4.439, 8.884, 5.181], [8.222, 4.952, 7.566], [5.248, 6.187, 5.084], [5.69, 1.154, 9.024], [1.017, 6.368, 7.56], [5.783, 4.693, 5.502], [9.318, 7.638, 8.188], [7.499, 6.671, 15.317], [8.944, 6.056, 14.741], [2.659, 7.513, 12.327], [3.41, 0.953, 11.18], [8.964, 1.929, 14.021], [8.778, 4.847, 6.019], [6.318, 9.761, 10.843], [7.301, 9.563, 6.558], [8.658, 9.953, 5.78], [9.251, 10.35, 12.486], [0.753, 9.251, 11.647], [10.303, 7.266, 6.944], [7.488, 1.654, 10.864], [10.142, 0.188, 7.875], [4.367, 7.405, 7.249], [8.129, 2.998, 10.147], [7.586, 9.566, 8.161], [0.325, 8.695, 6.29], [10.347, 1.604, 8.642], [0.586, 2.57, 6.015], [8.988, 3.759, 11.212], [6.732, 8.081, 6.156], [9.245, 9.443, 10.097], [4.674, 7.952, 9.844], [8.755, 9.53, 20.979], [5.255, 6.807, 21.178], [1.756, 8.282, 22.564], [6.914, 8.107, 18.922], [3.497, 1.886, 22.988], [0.002, 0.445, 21.458], [5.248, 4.278, 20.981], [0.002, 5.694, 21.465], [4.298, 1.017, 14.715], [5.257, 8.281, 22.568], [3.482, 5.523, 19.398], [8.433, 2.631, 17.945], [7.003, 0.443, 21.465], [3.534, 0.151, 19.328], [7.001, 1.883, 22.993], [9.59, 9.933, 14.996], [0.005, 9.577, 22.931], [1.753, 6.807, 21.176], [1.868, 5.577, 17.217], [8.883, 4.278, 18.893], [1.752, 1.558, 21.172], [8.9, 0.207, 17.42], [8.749, 3.03, 22.569], [1.752, 9.475, 18.807], [5.18, 0.131, 17.214], [10.39, 6.238, 15.504], [7.039, 1.274, 17.476], [3.524, 8.176, 18.635], [1.75, 3.029, 22.565], [7.008, 9.577, 22.941], [5.122, 5.689, 17.311], [8.638, 4.457, 14.632], [3.505, 7.137, 22.988], [5.394, 8.176, 16.704], [0.243, 3.092, 18.859], [5.07, 4.302, 18.812], [10.372, 1.601, 17.599], [3.502, 6.954, 16.969], [0.002, 1.882, 22.989], [3.503, 5.694, 21.463], [8.754, 6.808, 21.177], [5.43, 9.928, 15.217], [1.832, 4.382, 18.887], [8.752, 1.56, 21.176], [10.5, 6.86, 17.506], [0.079, 8.25, 19.07], [3.507, 9.58, 22.939], [0.006, 7.135, 22.992], [10.414, 2.849, 15.972], [8.801, 9.301, 18.859], [5.26, 9.528, 20.983], [5.253, 1.556, 21.179], [6.968, 5.206, 19.221], [8.756, 8.281, 22.566], [7.002, 5.693, 21.466], [0.031, 5.591, 19.272], [3.255, 3.144, 18.426], [3.502, 0.444, 21.462], [6.993, 4.326, 22.942], [1.759, 9.528, 20.978], [1.634, 0.466, 17.337], [5.249, 3.031, 22.567], [6.973, 0.175, 19.244], [0.02, 0.261, 19.354], [5.224, 9.282, 18.793], [8.744, 4.28, 20.984], [7.007, 7.133, 22.993], [1.75, 4.278, 20.982], [7.043, 6.769, 17.34], [10.495, 4.325, 22.938], [3.498, 4.328, 22.939], [7.039, 9.517, 13.955], [2.8, 3.33, 14.835], [1.181, 9.799, 15.682], [0.419, 3.988, 13.6], [7.13, 7.574, 13.511], [9.06, 6.983, 13.388], [1.596, 8.252, 17.02], [1.596, 4.948, 15.073], [0.122, 4.499, 11.647], [10.24, 8.557, 13.275], [8.438, 0.252, 14.154], [8.807, 8.006, 17.273], [1.386, 8.545, 14.26], [8.75, 5.537, 17.409], [4.03, 8.803, 14.368], [1.588, 0.927, 14.662], [3.731, 1.418, 17.782], [7.123, 0.806, 15.515], [2.854, 1.822, 14.113], [5.686, 2.655, 17.929]]}, "structure_after_r2SCAN": {"cell_angstrom": [10.5, 10.5, 28.0], "elements": "O Si O O Si O O O Si O O O Si Si O O Si O O Si Si Si O O O O O O O Si Si O O Si O Si Si O Si O O O O O O O Si O O Si O Si O Si O Si O O O Si O O O Si O O Si Si O O O O O O Hf O O Hf O Hf O Hf O O Hf O O O O O O Hf O O Hf Hf O O Hf O Hf O O O O O O Hf Hf Hf O Hf O Hf Hf O Hf O O O O Hf O O O Hf Hf O O Hf O O O Hf O O Hf O O O Hf O O O O Mg O Mg O O Mg Mg Mg V O O O O O Mg O V O", "tags": "1110100111100111100000000110110111001101000010001111101001101001000010112221222212112121221121211111221121111122211211221122122112221211122212211111111111111111111", "positions_angstrom": [[3.128, 10.003, 11.242], [10.14, 10.383, 10.995], [5.924, 6.101, 8.886], [5.727, 4.44, 7.094], [2.96, 8.272, 13.803], [9.86, 3.636, 5.695], [4.069, 10.345, 7.433], [7.427, 7.675, 10.051], [9.856, 3.725, 14.414], [6.916, 3.855, 9.476], [3.097, 7.05, 14.914], [3.89, 1.062, 5.091], [5.192, 7.603, 5.879], [6.164, 0.851, 10.548], [0.848, 5.655, 10.197], [3.198, 5.853, 8.983], [1.663, 6.415, 9.1], [2.062, 2.992, 5.444], [9.553, 6.292, 5.853], [6.739, 4.906, 8.252], [4.602, 10.347, 5.888], [10.162, 10.208, 6.321], [0.714, 2.523, 7.631], [4.682, 3.587, 5.007], [3.867, 2.398, 7.349], [5.863, 7.54, 12.176], [2.646, 2.065, 12.196], [0.279, 1.008, 5.523], [8.97, 2.386, 8.876], [8.384, 8.553, 9.117], [3.622, 2.554, 5.73], [1.918, 7.993, 9.644], [4.971, 1.358, 11.533], [6.024, 8.188, 10.751], [6.201, 0.14, 6.056], [4.479, 6.776, 8.722], [2.222, 8.682, 11.065], [0.314, 1.116, 10.179], [4.22, 1.172, 8.375], [3.154, 1.401, 9.582], [7.399, 4.626, 5.119], [4.439, 8.884, 5.181], [8.222, 4.952, 7.566], [5.248, 6.187, 5.084], [5.691, 1.161, 9.024], [1.017, 6.368, 7.56], [5.783, 4.693, 5.502], [9.318, 7.638, 8.188], [7.568, 7.128, 15.216], [8.989, 6.485, 14.619], [2.717, 7.696, 12.285], [3.421, 1.097, 11.151], [9.146, 2.308, 13.958], [8.778, 4.847, 6.019], [6.322, 9.794, 10.844], [7.301, 9.563, 6.558], [8.658, 9.953, 5.78], [9.379, 10.617, 12.437], [0.742, 9.285, 11.548], [10.303, 7.266, 6.944], [7.488, 1.68, 10.886], [10.142, 0.188, 7.875], [4.367, 7.405, 7.249], [8.131, 3.005, 10.141], [7.586, 9.566, 8.161], [0.325, 8.695, 6.29], [10.347, 1.604, 8.642], [0.586, 2.57, 6.015], [9.021, 3.76, 11.188], [6.732, 8.081, 6.156], [9.188, 9.512, 10.111], [4.681, 7.977, 9.828], [8.849, 10.175, 20.784], [5.35, 7.452, 20.983], [1.85, 8.927, 22.369], [7.009, 8.722, 18.77], [3.591, 2.531, 22.793], [0.096, 1.09, 21.263], [5.343, 4.923, 20.786], [0.096, 6.339, 21.27], [4.278, 1.471, 14.664], [5.352, 8.926, 22.373], [3.566, 6.156, 19.168], [8.52, 3.198, 17.795], [7.097, 1.088, 21.27], [3.634, 0.792, 19.142], [7.095, 2.528, 22.798], [9.697, 10.298, 14.914], [0.1, 10.222, 22.736], [1.847, 7.452, 20.981], [1.91, 6.12, 17.047], [8.99, 4.853, 18.709], [1.846, 2.203, 20.977], [8.992, 0.786, 17.228], [8.844, 3.675, 22.374], [1.865, 10.068, 18.627], [5.29, 0.705, 17.044], [10.455, 6.784, 15.326], [7.126, 1.862, 17.251], [3.616, 8.797, 18.517], [1.844, 3.674, 22.37], [7.103, 10.222, 22.746], [5.237, 6.236, 17.14], [8.703, 4.882, 14.559], [3.599, 7.782, 22.793], [5.461, 8.739, 16.584], [0.329, 3.686, 18.703], [5.167, 4.879, 18.619], [10.462, 2.164, 17.46], [3.587, 7.475, 16.904], [0.096, 2.527, 22.794], [3.597, 6.339, 21.268], [8.848, 7.453, 20.982], [5.521, 10.414, 15.058], [1.916, 4.954, 18.703], [8.846, 2.205, 20.981], [10.589, 7.444, 17.327], [0.169, 8.867, 18.876], [3.602, 10.224, 22.744], [0.101, 7.78, 22.797], [10.532, 3.423, 15.877], [8.879, 9.896, 18.671], [5.355, 10.173, 20.788], [5.347, 2.201, 20.984], [7.066, 5.824, 19.036], [8.85, 8.926, 22.371], [7.096, 6.338, 21.271], [0.128, 6.203, 19.098], [3.361, 3.726, 18.277], [3.596, 1.089, 21.267], [7.087, 4.97, 22.747], [1.853, 10.174, 20.783], [1.731, 1.033, 17.17], [5.344, 3.676, 22.372], [7.067, 0.802, 19.056], [0.107, 0.877, 19.184], [5.321, 9.898, 18.621], [8.838, 4.925, 20.789], [7.101, 7.778, 22.798], [1.844, 4.923, 20.787], [7.132, 7.33, 17.208], [10.589, 4.97, 22.744], [3.592, 4.974, 22.744], [7.143, 9.924, 13.862], [2.903, 3.858, 14.611], [1.314, 10.338, 15.505], [0.474, 4.435, 13.477], [7.171, 7.984, 13.395], [9.074, 7.362, 13.244], [1.72, 8.809, 16.872], [1.692, 5.455, 14.879], [0.077, 4.677, 11.547], [10.356, 8.839, 13.296], [8.577, 0.633, 14.034], [8.881, 8.572, 17.117], [1.586, 9.06, 14.127], [8.863, 6.1, 17.239], [4.217, 9.243, 14.131], [1.571, 1.524, 14.566], [3.834, 2.017, 17.537], [7.202, 1.294, 15.322], [2.893, 2.307, 13.977], [5.782, 3.255, 17.711]]}, "run_times": ["melt and quench of 2 cells with the learned potential PET-MAD, 64 runs (163 atoms): 3,228 to 6,364 s each on 4 vCPUs (AMD EPYC, Intel Xeon).", "r²SCAN relaxation, 128 runs (163 atoms): 107 to 753 s each on 16 vCPUs (AMD EPYC, Intel Xeon).", "HSE06 single point, 4 runs (163 atoms): 547 to 902 s each on 16 vCPUs (AMD EPYC, Intel Xeon)."]}